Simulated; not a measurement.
{"formula": "Mg5In5Sn2", "space_group": "C2/m", "property": "optical response and colour of a metal", "method": {"name": "r²SCAN", "program": "dft", "known_error": "In our tests on 21 metals, its reflectance near 633 nm missed the measured one by 4 percentage points in the median, but by 19 to 28 in copper, TiN and AuAl₂, and in an earlier test by 38 in VN."}, "notes": ["The spectrum is that of independent particles, without local fields or spin–orbit coupling. The free electrons' damping isn't calculated, but taken as 0.1 eV. The transitions between bands are smeared by 0.1 eV, and their lifetimes, which would smooth peaks and dips, are left out.", "A reflectance is a flat surface's at normal incidence, and the colour is that of its mirror reflection in daylight. They and ε are means over polarisations. The film is free-standing and has that mean ε, and the sunlight is AM1.5G. The sphere is far smaller than the wavelength, and a value for a range is a mean over photon energy.", "The lowest plasmon is taken as the first energy at which ε₁ rises through zero with an ε₂ under 2, or under 5 if that zero is sharp. The strongest peak of energy loss can lie far higher. Over 8 eV ε₁ often grazes zero, so the plasmon can be many eV wide, and another zero could have counted. Its energy hasn't been tested against measurement."], "values": {"unscreened_plasma_energy_of_free_electrons_eV": 6.99, "least_unscreened_plasma_energy_over_polarisations_eV": 6.65, "polarisation_of_plasmon_and_onset": "in the direction in which the crystal conducts best", "lowest_plasmon_eV": 11.82, "interband_onset_eV": null, "reflectance_percent": {"450 nm": 85, "550 nm": 84, "633 nm": 82, "650 nm": 81}, "permittivity_at_633_nm": {"ε1": -33, "ε2": 29}, "interband_ε2": {"0.5 eV": 150, "0.75 eV": 86, "1 eV": 57, "1.25 eV": 44, "1.5 eV": 39, "2 eV": 27, "3 eV": 7.2, "5 eV": 1.3}, "plasmonic_quality_−ε1/ε2_at_633_nm": 1.1, "colour_CIELAB": {"L*": 93, "a*": -1, "b*": -1, "C*": 1}, "sunlight_absorbed_by_an_opaque_piece_percent": 16, "daylight_through_a_10_nm_film_percent": 12, "width_of_hyperbolic_range_eV": 0.0, "absorption_of_a_small_sphere_in_water_um2_per_um3": {"400 to 700 nm": 5.1, "700 to 1350 nm": 1.9}, "mean_interband_ε2_from_800_to_2500_nm": 68}, "structure": {"cell": {"a": 14.542, "b": 4.399, "c": 10.133, "beta": 118.84}, "sites": [["Mg", "2a", 0, 0, 0], ["Mg", "4i", 0.0824, 0, 0.7501], ["Mg", "4i", 0.1668, 0, 0.4979], ["In", "2d", 0, 0.5, 0.5], ["In", "4i", 0.2565, 0, 0.2544], ["In", "4i", 0.334, 0, 0.9937], ["Sn", "4i", 0.4188, 0, 0.7435]], "relaxed_in": "r²SCAN", "starting_structure": "a calculated one from the Alexandria database"}, "ground_state": {"method": "r²SCAN", "program": "dft", "energy_above_hull_meV_per_atom": 78, "magnetic_order": "none"}, "notes_on_the_results": {"notes": ["The free electrons' plasma energy is 6.99 eV (7.5 at 4° from a, 6.8 along b and 6.6 nearly perpendicular to the ab plane). The plasmon is given for light polarised in the direction in which the crystal conducts best. With the transitions between bands, the lowest plasmon lies at 11.82 eV, where that polarisation's ε₁ rises through zero and ε₂, with the free electrons' part, is 0.10.", "For light polarised in the direction in which the crystal conducts best, the ε₂ of the transitions between bands is already over 1 at 0.3 eV, the lowest energy that is looked at, so no onset is given. A clear window, in which it stays under 1 just above the plasmon, is looked for only where the plasmon lies under 5 eV.", "At 633 nm, by axis, ε is −41 + 19i at 10° from a, −36 + 30i nearly perpendicular to the ab plane and −22 + 37i along b. Depending on the polarisation, the reflectance runs from 74 to 88%, a contrast of 14 points.", "The absorption of a small sphere of it in water has no strong, clear peak between 0.5 and 5 eV, but rises to 84 μm² per μm³ by 5 eV. The sphere's plasmon needs ε₁ near −3.5 and a small ε₂."]}, "run_times": {"this_property": ["r²SCAN single point with independent-particle optics (12 atoms, 240 k-points, 154 bands, k·p interpolation between the k-points): 74 s on 16 vCPUs (AMD EPYC)."]}}